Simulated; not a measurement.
{"formula": "BaTeO3", "space_group": "P2_1/m", "property": "point defect", "of": {"defect": "C on O's site", "site": ["O", "2e", 0.8453, 0.25, 0.8872]}, "method": {"name": "r²SCAN supercell at one k-point, searched from several starting structures in PBEsol, corrected for its size, and set against HSE06's band edges", "program": "VASP 6.6.1, with our DFT code for the band edges and the permittivity, and pydefect 0.10.1 for the correction", "known_error": "Twenty-four acceptors' levels were 0.26 eV from measured ones on average, and mostly too deep; formation energies were 0.5 eV off for Schottky and Frenkel pairs, nearly all in halides, and a like calculation of neutral oxygen vacancies was 0.8 eV off."}, "notes": ["The remaining notes are on the crystal's structure and ground state.", "The gap in r²SCAN is typically 20 to 30% too narrow, by our tests."], "caution": "Some of these results are doubtful; see the notes after them.", "values": {"stable_charges": null, "transition_levels": null, "formation_energy_with_fermi_level_at_valence_band_top_eV": null, "formation_energy_with_fermi_level_in_mid_gap_eV": null}, "structure": {"cell": {"a": 4.638, "b": 5.937, "c": 7.102, "beta": 106.33}, "sites": [["Ba", "2e", 0.1608, 0.25, 0.3107], ["Te", "2e", 0.4292, 0.25, 0.8505], ["O", "2e", 0.8453, 0.25, 0.8872], ["O", "4f", 0.3223, 0.0123, 0.672]], "relaxed_in": "r²SCAN", "starting_structure": "a measured one from the Crystallography Open Database"}, "ground_state": {"method": "r²SCAN", "program": "our DFT code", "energy_above_hull_meV_per_atom": 0, "magnetic_order": "none"}, "notes_on_the_results": {"notes": ["Charges from +4 to −2 were calculated, in a supercell of 60 atoms whose images lie 11.2 Å apart. There, at one mean-value k-point, away from Γ, VASP relaxed 22 defect structures with PBEsol, and then, with r²SCAN, the best at each charge that the defect held. A relaxation stops, often at its first step in the second functional, once it is predicted to gain under 4 meV more in the first or 8 meV in the second, and that gain is counted. One that runs out of steps may have up to 50 meV left. The size correction (after Kumagai and Oba) uses a static permittivity of 8.9 to 19.6 by axis. Of two sites it is on the one that is lowest at a charge of −2, by 0.89 eV in PBEsol. Its other charges were started only there, and on another site its levels may differ.", "The band edges are HSE06's, by our DFT code, 3.9 eV apart. Aligned by the mean electrostatic potential, HSE06's valence-band top lies 0.53 eV below r²SCAN's, and its conduction-band bottom 0.23 eV above r²SCAN's, whose gap is 3.13 eV with the supercell's settings. These values leave out spin–orbit coupling, which hardly changes the ground state's gap. Unless it is said below, a deep level stays put while those edges move, so its depth changes by that edge's shift.", "The defect's levels aren't settled, since at a charge of +4 the whole cell rearranged. Started from the same rearrangement, the perfect supercell gains nothing that matters in PBEsol, so the rearrangement is the defect's own, and reaches too far for this cell.", "The study goes on without counting those runs of the defect, so none of the numbers below is settled. As the Fermi level rises through the gap, the defect's charge goes from +4 to +1, then 0, then −2. (+4/+1) lies 1.42 eV above the valence-band top and 2.47 eV below the conduction-band bottom. It takes more than one electron at once (negative U), and there the charge +3 lies 0.13 eV higher and +2 lies 0.47 eV higher. (+1/0) lies 2.19 eV above the valence-band top and 1.71 eV below the conduction-band bottom. (0/−2) lies 3.30 eV above the valence-band top and 0.60 eV below the conduction-band bottom. It takes more than one electron at once, but there the charge −1 lies 0.04 eV higher, so near that a negative U isn't shown.", "At a charge of −2, it has 2 Te at 1.98 to 2.01 Å, where O had 1 Te at 1.87 Å, and lies 0.5 Å off the site. At a charge of 0, it has 1 O at 1.19 Å, where O had 1 Te at 1.87 Å (of which 1 Te is now 2.39 Å away), and lies 0.8 Å off the site, and one O atom has moved 2.8 Å off its site. At a charge of +1, with one unpaired electron and 75% of the atoms' spin on one Te, one O and one C, it has 1 O at 1.18 Å, where O had 1 Te at 1.87 Å (of which 1 Te is now 2.37 Å away), and lies 0.4 Å off the site, and one O atom has moved 2.8 Å off its site. At a charge of +4, it has 1 O at 1.12 Å, where O had 1 Te at 1.87 Å (of which 1 Te is now 3.11 Å away), and lies 0.5 Å off the site, and one O atom has moved 2.2 Å towards the defect's site.", "Formation energy, not settled: 5.32 eV with the Fermi level in mid-gap (−0.90 eV at the valence-band top and 4.35 eV at the conduction-band bottom), under the conditions of growth that favour the defect most, with chemical potentials, counted from the elements at 0 K, of −1.77 eV for C and −2.06 eV for O, in equilibrium with elemental Te, solid BaTe₂ from the Materials Project and solid BaCO₃ from the Materials Project. Where the energy is below zero, the defect would form until it had moved the Fermi level.", "At a charge of 0 the defect can capture a hole from the valence-band top, which frees 2.19 eV. Its luminescence isn't settled, since its levels aren't, so these numbers are only for information. The atoms then move, by 9.0 amu^½ Å in mass-weighted distance, and give 1.09 eV to phonons, so the emission peaks at 1.10 eV. Of that relaxation, 0.37 eV is the correction for the cell's size, mostly for the ions' polarisation beyond it. The motion and its forces are only those within the cell. By the forces that set off that motion, the phonons' mean energy is 38 meV, and so the Huang–Rhys factor is 29. That makes the band 0.48 eV wide at half its height in the cold, and 0.60 eV at 300 K. The two states' parabolas cross 0.28 eV up, which is the classical barrier to capture without light. Any error in HSE06's gap passes into these energies.", "At a charge of +4 and +2 at least one starting structure didn't settle, or rearranged the whole cell, and is left out.", "These further numbers aren't settled. Another state at a charge of +4 isn't counted, since the whole cell rearranged. If it is counted, then by r²SCAN's own states, at +4, +3, +2, +1, 0, −1 and −2, (+4/+1) lies 1.54 eV above the valence-band top.", "No charge more positive than +4 was calculated, though it may reach one, so a level may be missing, and the formation energy too high. Only the nearest neighbours are listed, so longer bonds may be left out."]}, "run_times": {"this_property": ["Our DFT code, r²SCAN single point (10 atoms, 48 k-points): 10 s on 4 vCPUs (Intel Xeon 6975P-C).", "Our DFT code, HSE06 single point with band energies (10 atoms, 36 k-points, bands at 4 k-points): 57 s on 16 vCPUs (AMD EPYC).", "Our DFT code, r²SCAN single point with band energies (10 atoms, 108 k-points, bands at 4 k-points): 12 s on 4 vCPUs (AMD EPYC).", "Our DFT code, r²SCAN DFPT Γ-point phonons, permittivity and Born charges with their ground state (10 atoms, 48 k-points, further k-points of its own for the field's response): 4.5 min on 4 vCPUs (AMD EPYC 7R43).", "Our DFT code, r²SCAN DFPT Γ-point phonons with their ground state (10 atoms, 200 k-points): 18 s on 16 vCPUs (AMD EPYC 9R45).", "pydefect, finite-size charge corrections, 27 runs: 2 to 4 s each on 4 vCPUs, summing to 81 s.", "Its runs, timed or not, include those on the perfect crystal, and any on an element, but not those behind its hull of competing phases."]}}